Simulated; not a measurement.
{"step": "MoF6* → MoF5* + F*", "covered_by": "B*, 26 in the cell, or 23.2 a nm²", "face": "Mo(110)", "about": "Part of a network of reactions for the thermal atomic layer deposition of Mo on itself. The slab was cut from the crystal at rev-vdW-DF2's lattice (a = 3.149 Å), and is 6.7 Å thick, with its lowest 50% of atoms held. In rev-vdW-DF2's tests of this slab with Cl, CO and an adatom, a finer k-mesh than the energies' moved an energy of adsorption by up to 0.03 eV (1.5%), a wider cell (where the site was the same) by 0.02 eV (0.8%), and more held layers by 0.02 eV (0.9%), where the percentages are of those energies' mean size. ", "method": "Plane-wave PAW DFT in our DFT code. rev-vdW-DF2 made the structures and vibrations, from starts that learned potentials proposed, and r²SCAN+rVV10, optB88-vdW and RPBE are single points on those structures. optB88-vdW is close kin to rev-vdW-DF2, so their agreement shows little. RPBE has no dispersion, so it binds large fragments too weakly, to the slab and to each other. A star marks what is adsorbed. Energies are electronic, with no zero-point energy unless they say so. PET-MAD ran with D3 dispersion. The slab is Mo64, with its lowest 32 atoms held, in a cell of 1.12 nm² by 27.5 Å, with a dipole correction. Its k-mesh is 2×2 shifted for structures and 3×3 for energies, which are extrapolated from a Gaussian smearing of 0.2 eV. Each energy had a search for lower electronic states. rev-vdW-DF2's also tested for a magnet, and the other methods have spin only where it found one. In a bond or a structure the slab's atoms are marked (s) and the layer's (l), and z is from the slab's highest atom under the layer alone. Atoms count as bonded within 1.22 times the sum of their covalent radii plus 0.1 Å, and hollows of different stacking aren't told apart. Wavenumbers are with the slab held still, so by the reduced mass the stretch of a bond to one of its atoms is too low, by up to about half where that atom is much the lighter. The layer is held still too, so the stretch of a heavy atom's bond to one of its light atoms can be several times too low. The layer serves as the surface. Its atoms stay near their places in the lowest arrangement found in which all touch the slab, and none of the slab's moves by over about 1.8 Å. Each energy is taken against that layer alone. Whatever the equation names is added to the whole layer. Whether such a layer would form, or last at a process's temperature, isn't tested here. Each reactant and product is at its lowest found, in a cell of its own with the whole layer. But MoF6* was sought by landing the free molecule, so a lower form may lie behind a barrier. A path may pass through such a form, and the values still count from the given one.", "the_layer_alone_in_rev-vdW-DF2": {"copies_by_their_bonds": {"B to 3 Mo": 22, "B to 4 Mo": 4}, "contacts_of_bonding_length_between_copies": {"B–B": 40}}, "search": "The learned potential PET-MAD began 36 scans and 80 guesses with the bonds half made, and refined the lowest. DFT tried 4 of its lowest paths, and a lower one may exist. Moves between sites are taken to be faster than the step.", "known_errors": ["Against 15 barriers of small molecules on Ru, Rh, Ir and NiAl, derived from measurements (three are those of functionals that match molecular beams, one of them RPBE), the mean absolute error was 0.41 eV (46% of the mean size) in rev-vdW-DF2, 0.50 (55%) in r²SCAN+rVV10, 0.35 (39%) in optB88-vdW and 0.16 (18%) in RPBE. On average rev-vdW-DF2 put the 7 from the gas 0.56 eV (77%) too low, the 5 splittings on the surface 0.29 eV (31%) too low and the 3 recombinations 0.28 eV (22%) too high. In rev-vdW-DF2, 29 differences between them of over 0.2 eV (0.87 on average) were 58% off, and 86% had the right sign. So rev-vdW-DF2 missed our pass mark (0.2 eV and 25%, with differences under 50% off and 85% right in sign). RPBE met it. Trends between faces are barely tested. No measured case had a halogen, a precursor or a large ligand, or was on Mo or a silicide.", "In all 26 whole reactions that were checked against tabulated enthalpies (of metal halides, carbonyls and RuO₄), all four methods put the way from the gaseous precursor to the film too far uphill, by a mean 1.6 to 1.9 eV a molecule (47% to 57% of the mean size). Their spread doesn't show this error, and how it's shared among the steps is unknown.", "That check is of clean faces. Among spectators only two values were checked, water's binding among O on Ru and CO's barrier to burning among O on Rh (with 0.44 of a layer, against the measured 0.5), and the mean absolute error was 0.18 eV (20% of the mean size) in rev-vdW-DF2, 0.33 (37%) in r²SCAN+rVV10, 0.18 (21%) in optB88-vdW and 0.27 (30%) in RPBE. These are too few for a pass.", "A lower arrangement may exist. A fragment that is no step's reactant has seldom had such a start.", "Of 161 random states and tops on covered faces, a search twice as long from another seed found one lower by over 0.1 eV for 29 (18%), by 1.12 eV at most, and only a higher one for 25. It found one for 1 of the 2 that had none.", "In 14 random cases with no spin in the narrower cells, VASP's r²SCAN+rVV10 gave the saddles' heights over their two ends within 0.008 eV of this program's on average (1.0% of their mean size), and 0.04 eV at worst."], "outcome": "On the lowest proposed path DFT couldn't converge this step's saddle, so the barrier is only an estimate, which may be too high or too low. The top is no stationary point: DFT relaxed it with its reacting coordinates held where PET-MAD's path was highest, and with springs on any other bond within the adsorbate that was about to part. ", "top_above_the_reactants_eV": {"clean": {"r²SCAN+rVV10": 0.56, "optB88-vdW": 0.61, "RPBE": 0.3}}, "top_above_the_free_molecule_eV": {"clean": {"r²SCAN+rVV10": -2.82, "optB88-vdW": -2.2, "RPBE": -1.16}}, "top_above_the_products_eV": {"clean": {"r²SCAN+rVV10": 2.48, "optB88-vdW": 2.42, "RPBE": 1.92}}, "reaction_energy_eV": {"covered": {"rev-vdW-DF2": -1.71, "r²SCAN+rVV10": -1.66, "optB88-vdW": -1.55, "RPBE": -1.12, "range": "0.59 eV, 39% of their mean size (0.16 eV without RPBE)", "signs": "agree"}, "clean": {"rev-vdW-DF2": -1.88, "r²SCAN+rVV10": -1.93, "optB88-vdW": -1.82, "RPBE": -1.62}}, "in_rev-vdW-DF2": {"apart": {"MoF6*": "F to 1 B", "MoF5*": "Mo to 6 B; F to 1 B (×2)", "F*": "F to 1 B"}, "at_the_top": {"bonds_to_the_slab_Å": {"F4–B(l)": [1.35]}, "own_bonds_Å": {"Mo1–F2": 1.82, "Mo1–F3": 1.88, "Mo1–F5": 1.83, "Mo1–F6": 1.82, "Mo1–F7": 1.89}, "bader_charge_e": -0.84, "bader_charges_e": {"Mo1": 2.74, "F2": -0.54, "F3": -0.57, "F4": -0.83, "F5": -0.52, "F6": -0.54, "F7": -0.59}, "work_function_eV": {"the_layer_alone": 5.95, "with_it": 6.11}, "moment_of_the_cell_μB": 0.94, "wavenumbers_cm-1": "22i 11 27 35 46 58 108 140 168 175 203 210 213 242 249 592 653 665 693 696 701", "structure_Å": "Mo1 0.00 0.00 5.07; F2 1.58 -0.42 4.26; F3 0.74 1.63 5.65; F4 1.55 1.98 2.75; F5 -0.07 -0.58 6.81; F6 -1.51 0.87 4.55; F7 -0.72 -1.66 4.53; B(l) 1.09 2.34 1.53"}}, "notes": ["MoF6* is taken as it lands from the gas, with no full bond from its Mo to the slab. A form with one may be much lower, and may be the one in which it lands on another face.", "On the clean face, the saddle's mode hardly changes the reacting Mo–F distance, so it's mainly another motion, such as a turn, a slide or an approach to the slab."], "doubts": ["Some of these results are doubtful; see the notes after them."], "notes_on_the_results": {"doubts": ["In MoF5* one Mo–F bond is 2.49 Å, against another's 1.87, so that ligand has nearly left.", "In rev-vdW-DF2 4 of 5 starts of MoF5* on the clean face didn't stay as they were. The lowest of those became MoF4* + F*, 0.76 eV below the given state, which may be short-lived.", "On PET-MAD 55 of 64 starts of MoF5* on the clean face broke up, so it may split as it lands. Its state is only the lowest that stayed whole."]}, "run_times": ["a search for a fragment's layers with the learned potential PET-MAD (90 atoms): 1,291 s on 16 vCPUs (AMD EPYC).", "anneals by molecular dynamics, and relaxations with a learned potential, and not DFT (90 atoms): 108 s on one shared H100.", "relaxations with a learned potential, and not DFT (90 atoms): 1 s on one shared H100.", "rev-vdW-DF2 relaxation of a slab in our DFT code, 5 runs (90 atoms): 45 to 89 s each on 16 vCPUs (AMD EPYC, Intel Xeon).", "rev-vdW-DF2 single point on a slab in our DFT code, with a search for lower electronic states, 4 runs (90 to 97 atoms): 60 to 726 s each on 16 vCPUs (AMD EPYC, Intel Xeon).", "a search for a fragment's poses with the learned potential PET-MAD (97 atoms): 907 s on 16 vCPUs (Intel Xeon).", "a search for a step's saddles with the learned potential PET-MAD (97 atoms): 3,979 s on 16 vCPUs (Intel Xeon).", "rev-vdW-DF2 search for a saddle and its ends in our DFT code, with the learned potential PET-MAD choosing the steps (97 atoms): 5,287 s on 16 vCPUs (AMD EPYC).", "r²SCAN+rVV10 single point on a slab in our DFT code, with a search for lower electronic states, 2 runs (90 to 97 atoms): 189 to 678 s each on 16 vCPUs (AMD EPYC).", "optB88-vdW single point on a slab in our DFT code, with a search for lower electronic states, 2 runs (90 to 97 atoms): 83 to 691 s each on 16 vCPUs (Intel Xeon).", "RPBE single point on a slab in our DFT code, with a search for lower electronic states, 2 runs (90 to 97 atoms): 106 to 474 s each on 16 vCPUs (AMD EPYC, Intel Xeon).", "rev-vdW-DF2 force constants of an adsorbate by finite differences in our DFT code, 2 runs (97 atoms): 726 to 955 s each on 16 vCPUs (AMD EPYC)."]}